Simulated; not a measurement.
{"formula": "SrHf4S8", "space_group": "R-3m", "property": "optical response and colour of a metal", "method": {"name": "r²SCAN", "program": "dft", "known_error": "In our tests on 21 metals, its reflectance near 633 nm missed the measured one by 4 percentage points in the median, but by 19 to 28 in copper, TiN and AuAl₂, and in an earlier test by 38 in VN."}, "notes": ["The spectrum is that of independent particles, without local fields or spin–orbit coupling. The free electrons' damping isn't calculated, but taken as 0.1 eV. The transitions between bands are smeared by 0.1 eV, and their lifetimes, which would smooth peaks and dips, are left out.", "A reflectance is a flat surface's at normal incidence, and the colour is that of its mirror reflection in daylight. They and ε are means over polarisations. The film is free-standing and has that mean ε, and the sunlight is AM1.5G. The sphere is far smaller than the wavelength, and a value for a range is a mean over photon energy.", "The lowest plasmon is taken as the first energy at which ε₁ rises through zero with an ε₂ under 2, or under 5 if that zero is sharp. The strongest peak of energy loss can lie far higher."], "structure": {"cell": {"a": 7.23, "c": 21.398}, "sites": [["Sr", "3a", 0, 0, 0], ["Hf", "3b", 0, 0, 0.5], ["Hf", "9d", 0.5, 0, 0.5], ["S", "6c", 0, 0, 0.2347], ["S", "18h", 0.1652, 0.8348, 0.5697]], "relaxed_in": "r²SCAN", "starting_structure": "a guess, made by putting other elements into another crystal's structure, and relaxing or resizing it with learned potentials"}, "values": {"unscreened_plasma_energy_of_free_electrons_eV": 2.97, "least_unscreened_plasma_energy_over_polarisations_eV": 0.93, "polarisation_of_plasmon_and_onset": "across c", "lowest_plasmon_eV": 1.5, "interband_onset_eV": null, "width_of_clear_window_above_plasmon_eV": 1.13, "reflectance_percent": {"450 nm": 30, "550 nm": 17, "633 nm": 13, "650 nm": 12}, "permittivity_at_633_nm": {"ε1": 4.5, "ε2": 0.17}, "interband_ε2": {"0.5 eV": 5.8, "0.75 eV": 1.0, "1 eV": 0.29, "1.25 eV": 0.08, "1.5 eV": 0.03, "2 eV": 0.05, "3 eV": 9.3, "5 eV": 2.8}, "colour_CIELAB": {"L*": 49, "a*": 2, "b*": -20, "C*": 20}, "sunlight_absorbed_by_an_opaque_piece_percent": 66, "daylight_through_a_10_nm_film_percent": 90, "width_of_hyperbolic_range_eV": 1.0, "absorption_of_a_small_sphere_in_water_um2_per_um3": {"400 to 700 nm": 2.9, "700 to 1350 nm": 17}, "mean_interband_ε2_from_800_to_2500_nm": 0.85}, "ground_state": {"method": "r²SCAN", "program": "dft", "energy_above_hull_meV_per_atom": 0, "magnetic_order": "none"}, "notes_on_the_results": {"notes": ["The free electrons' plasma energy is 2.97 eV (3.6 across c and 0.9 along c). The plasmon is given for light polarised across c, where the crystal conducts best. With the transitions between bands, the lowest plasmon lies at 1.50 eV, where that polarisation's ε₁ rises through zero and ε₂, with the free electrons' part, is 0.40. By axis, the lowest plasmons are: 1.50 eV across c and none under 8 eV (a zero at 0.39 eV is too damped) along c.", "Up to 8 eV, the mean ε₂ of the transitions between bands has local peaks of 9.0 at 3.0 eV and 8.7 at 6.1 eV. For light polarised across c, the ε₂ of the transitions between bands is already over 1 at 0.3 eV, the lowest energy that is looked at, so no onset is given. But it falls under 1 higher up. Counting only energies below 5 eV, it stays there longest from 0.82 eV, and that stretch ends at 2.63 eV. It stays under 1 from the plasmon up to 2.63 eV, which is a clear window of 1.13 eV.", "At 633 nm, depending on the polarisation, it reflects 10% across c and 18% along c, a contrast of 8 points.", "Between 0.5 and 5 eV, a small sphere of it in water absorbs with its most prominent peak at 1.25 eV, where its cross-section for each volume is 119 μm² per μm³ and ε is −3.4 + 0.73i for the polarisation that absorbs most. The sphere's plasmon needs ε₁ near −3.5 and a small ε₂.", "From 0.46 eV to 1.46 eV the crystal is hyperbolic: ε₁ is negative for one polarisation and positive for another, and in both larger in size than ε₂. The loss matters least at 0.96 eV, where ε is −11 + 1.9i across c and 4.8 + 0.20i along c. Its lower end is set by the positive ε₁, and just beyond it ε is 1.3 + 1.5i along c. Its upper end is set by the negative ε₁, and just beyond it ε is −0.32 + 0.42i across c."]}, "run_times": {"this_property": ["r²SCAN single point with independent-particle optics (13 atoms, 200 k-points, 198 bands, k·p interpolation between the k-points): 92 s on 4 vCPUs (AMD EPYC)."]}}